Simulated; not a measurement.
{"fragment": "cyclo[C(CH2)CHCHCHCH]", "formula": "C6H6", "face": "Rh(111)", "about": "Part of a network of reactions for the thermal atomic layer deposition of Rh on itself. The slab was cut from the crystal at rev-vdW-DF2's lattice (a = 3.811 Å), and is 6.6 Å thick, with its lowest 50% of atoms held. In rev-vdW-DF2's tests of this slab with Cl, CO and an adatom, a finer k-mesh than the energies' moved an energy of adsorption by up to 0.01 eV (0.6%), a wider cell (where the site was the same) by 0.04 eV (2.1%), and more held layers by 0.06 eV (3.0%), where the percentages are of those energies' mean size. The clean slab has no moment in rev-vdW-DF2, but r²SCAN+rVV10 has a magnetic state that is 3 meV an atom lower, which isn't used.", "method": "Plane-wave PAW DFT. rev-vdW-DF2 made the structures and vibrations, from starts that learned potentials proposed, and r²SCAN+rVV10, optB88-vdW and RPBE are single points on those structures. optB88-vdW is close kin to rev-vdW-DF2, so their agreement shows little, and RPBE has no dispersion, so it binds large fragments too weakly. A star marks what is adsorbed. Each fragment is alone in its cell on a clean face, where a film that grows is crowded and rough. Energies are electronic, with no zero-point energy unless they say so. The slab is Rh64, with its lowest 32 atoms held, in a cell of 1.01 nm² by 22.5 Å, with a dipole correction. Its k-mesh is 2×2 shifted for structures and 3×3 shifted for energies, which are extrapolated from a Gaussian smearing of 0.2 eV. Each energy had a search for lower electronic states. rev-vdW-DF2's also tested for a magnet, and the other methods have spin only where it found one. Free molecules and solids were relaxed in rev-vdW-DF2 too, in cells and meshes of their own, and each method has one cutoff for them and the slab. Atoms count as bonded within 1.22 times the sum of their covalent radii plus 0.1 Å, and hollows of different stacking aren't told apart. Wavenumbers are with the slab held still, so by the reduced mass the stretch of a bond to one of its atoms is too low, by up to about half where that atom is much the lighter.", "search": "The learned potential PET-MAD relaxed 112 starts, which were made by docking it at random sites. It then tried 96 changes to the lowest. Another learned potential relaxed 144 more starts. DFT relaxed 3 of the proposed structures.", "known_errors": ["Against 9 binding energies of H, O and small molecules on Ru, Rh and Ir, derived from measurements, the mean absolute error was 0.33 eV (29% of the mean size) in rev-vdW-DF2, 0.49 (43%) in r²SCAN+rVV10, 0.33 (29%) in optB88-vdW and 0.29 (25%) in RPBE. In rev-vdW-DF2, all of them were too strong. RPBE's error is mostly that of NH₃ and two alkanes, which it binds too weakly or not at all. In rev-vdW-DF2, 7 differences between them of over 0.2 eV (0.61 on average) were 25% off, and 100% had the right sign. So rev-vdW-DF2 missed our pass mark (0.2 eV and 25%, with differences under 50% off and 85% right in sign). Trends between faces are barely tested. No measured case had a halogen, a precursor or a large ligand, or was on Mo or a compound.", "A random 75 early fragments were searched again, about three times as hard and from another seed. In rev-vdW-DF2 that found a state over 0.1 eV lower (3% of a mean formation energy) in 6 of them, by at most 0.8 eV. The larger ones among them had had about 50 to 65 starts on PET-MAD, where later ones have 112."], "first_starts_that_became_something_else_on_PET-MAD": {"cyclo[C(CH2)CCHCHCH]* + H*": 11, "cyclo[C(CH2)CHCCHCH]* + H*": 1}, "adsorption_energy_eV": {"reaction": "cyclo[C(CH2)CHCHCHCH](g) → cyclo[C(CH2)CHCHCHCH]*", "rev-vdW-DF2": -3.69, "r²SCAN+rVV10": -4.2, "optB88-vdW": -3.53, "RPBE": -1.92, "range": "2.28 eV, 68% of their mean size (0.67 eV without RPBE)", "signs": "agree"}, "formation_energy_eV": {"reaction": "6 CH4(g) → cyclo[C(CH2)CHCHCHCH]* + 9 H2(g)", "rev-vdW-DF2": 4.15, "r²SCAN+rVV10": 4.64, "optB88-vdW": 4.24, "RPBE": 6.51, "range": "2.36 eV, 48% of their mean size (0.49 eV without RPBE)", "signs": "agree"}, "desorption": {"about": "Whole, by detailed balance with an ideal gas, assuming that every collision sticks with no barrier, on 15 sites a nm². It may react sooner. The adsorbate's atoms vibrate harmonically on a rigid slab, with imaginary modes and those under 50 cm⁻¹ raised to that, which understates the entropy of what is loosely bound.", "°C": [200, 300, 400], "rev-vdW-DF2_zero_point_change_on_adsorbing_eV": 0.01, "free_energy_of_adsorption_at_10_Pa_eV": {"rev-vdW-DF2": [-2.28, -1.99, -1.7], "r²SCAN+rVV10": [-2.78, -2.49, -2.2], "optB88-vdW": [-2.12, -1.82, -1.53], "RPBE": [-0.51, -0.22, 0.07]}, "log10_rate_constant_per_s": {"rev-vdW-DF2": [-20.3, -13.5, -8.8], "r²SCAN+rVV10": [-25.7, -18.0, -12.6], "optB88-vdW": [-18.6, -12.1, -7.6], "RPBE": [-1.5, 2.0, 4.4], "range": [24.2, 20.0, 17.0], "range_without_RPBE": [7.1, 5.9, 5.0]}}, "in_rev-vdW-DF2": {"bonded": "C to 1 Rh (×5)", "bonds_to_the_slab_Å": {"C1–Rh(s)": [2.13], "C5–Rh(s)": [2.11], "C7–Rh(s)": [2.21], "C9–Rh(s)": [2.22], "C11–Rh(s)": [2.11]}, "own_bonds_Å": {"C1–C4": 1.44, "C4–C5": 1.46, "C5–C7": 1.48, "C7–C9": 1.44, "C4–C11": 1.46, "C9–C11": 1.48}, "bader_charge_e": -0.18, "bader_charges_e": {"C1": -0.09, "C4": -0.06, "C5": -0.09, "C7": -0.09, "C9": -0.09, "C11": -0.09}, "work_function_eV": {"clean": 5.43, "with_it": 4.48}, "d_band_centre_of_the_bonded_atoms_when_clean_eV": -1.77, "largest_move_of_a_slab_atom_Å": 0.2, "wavenumbers_cm-1": "88 116 121 317 325 350 384 455 586 605 643 696 752 768 773 811 873 876 929 934 960 985 1031 1169 1197 1268 1303 1321 1373 1429 2981 3055 3057 3058 3082 3095", "poses_and_their_eV_above_it_on_the_structures_mesh": [["C to 1 Rh (×5)", 0.0], ["C to 1 Rh (×5)", 0.06], ["C to 1 Rh (×6)", 0.23]], "structure_Å": "C1 0.00 0.00 2.22; H2 -0.92 -0.44 2.61; H3 0.91 -0.45 2.63; C4 0.01 1.44 2.13; C5 -1.16 2.31 2.12; H6 -2.10 2.01 2.59; C7 -0.68 3.71 2.20; H8 -1.28 4.51 2.63; C9 0.75 3.69 2.20; H10 1.38 4.48 2.62; C11 1.20 2.29 2.12; H12 2.13 1.96 2.59; Rh(s) 0.03 -0.37 0.12; Rh(s) -1.37 1.99 0.04; Rh(s) 0.03 4.31 0.20; Rh(s) 1.42 1.98 0.04"}, "run_times": ["a search for a fragment's poses with the learned potential PET-MAD (76 atoms): 724 s on 16 vCPUs (Intel Xeon).", "relaxations with a learned potential, and not DFT (76 atoms): 20 s on one shared H100.", "rev-vdW-DF2 relaxation of a slab, 4 runs (64 to 76 atoms): 27 to 119 s each on 16 vCPUs (AMD EPYC, Intel Xeon).", "rev-vdW-DF2 single point on a slab, with a search for lower electronic states, 3 runs (64 to 76 atoms): 21 to 1,057 s each on 16 vCPUs (AMD EPYC, Intel Xeon).", "r²SCAN+rVV10 single point on a slab, with a search for lower electronic states, 2 runs (64 to 76 atoms): 103 to 217 s each on 16 vCPUs (AMD EPYC, Intel Xeon).", "optB88-vdW single point on a slab, with a search for lower electronic states, 2 runs (64 to 76 atoms): 43 to 52 s each on 16 vCPUs (AMD EPYC).", "RPBE single point on a slab, with a search for lower electronic states, 2 runs (64 to 76 atoms): 26 to 52 s each on 16 vCPUs (AMD EPYC).", "rev-vdW-DF2 force constants of an adsorbate by finite differences in the DFT code, 2 runs (76 atoms): 521 to 762 s each on 16 vCPUs (AMD EPYC)."]}